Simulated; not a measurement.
{"material": "GdSi on Ga₂AsP(001)", "family": "semiconductors under one contact", "design": {"semiconductor": "Ga2AsP", "face": "(001)", "contact": "GdSi"}, "name": "GdSi on Ga₂AsP(001)", "semiconductor": "Ga2AsP", "semiconductor_face": "(001)", "contact": "GdSi", "contact_structure": "FeB type", "contact_space_group": "Pnma", "spin": "none, so any magnetic order is left out", "terminating_element": null, "segregated_element": null, "method": "Periodic cells of alternating semiconductor and contact, each with two interfaces and its own orientation of the contact, which takes the strain. The learned potential PET-MAD chose each cell's endings and arrangement. Our DFT code then relaxed all but the semiconductor's middle in r²SCAN (PAW, 480 eV). A barrier joins r²SCAN's Fermi level to the bulk's HSE06 band edges through the electrostatic potential in that middle, with spin–orbit coupling in the valence edge. It and the interface energy are means of the cell's two interfaces. The interface energy is against the bulk semiconductor and the strained contact, whose strain energy is the learned potential's, at the chemical potentials given, which are in the middle of any range that is left free, and against the pure element for any added atoms. That with no reservoir has each cell at the potentials that favour it least, of those that the two crystals allow with the difference between the two mixed elements held as given. A relaxation has settled once its forces are under 0.12 eV/Å and the next step promises under 0.03 eV, or once they are under 0.35 eV/Å and two steps have gained under 0.03 eV.", "check_against_measurements": {"summary": "The calculated electron barriers were compared with 84 published values, for cleanly laid metals and a few silicides on 16 semiconductors, and their difference between two semiconductors under one contact was 0.42 eV off (root mean square), or 0.38 eV without two partly finished cases. Diamond, SiC, GaN and ZnO were then set aside, as their barriers had been 0.6 to 1.2 eV off in separate checks of changing the contact, and on the other eleven it was 0.30 eV off, against 0.58 eV for predicting none, with barriers that were 0.16 eV too low on average, and nearly 0.4 eV on ZnS, ZnTe and CdTe. The difference between two contacts on one III–V crystal was worse than predicting none, and so was that between two nitrides or other such compounds on Si or Ge. On Ge, counting a later comparison, six of the seven contacts that were calculated under 0.35 eV measure 0.49 to 0.60. The ordered alloys, InAs, GaSb, AlSb, AlP, BP, BAs, BeTe, CdSe, the polar faces of CdS, compound contacts on any of these but Si and Ge, hole barriers, interface energies and the effect of changing the face are unchecked.", "properties": {"electron barrier": {"bar": "missed, with an error in a change of 0.42 eV, against a bar of 0.40 and 1.50 for predicting no change, once two partly finished cases are counted", "least_change_taken_as_resolved": "0.45 eV"}}, "failed": {"a barrier's change between two contacts on one III–V crystal": "an error in a change of 0.22 eV, against a bar of 0.40 and 0.17 for predicting no change", "a barrier's change between two nitrides or other such compounds on Si or Ge": "an error in a change of 0.36 eV, against a bar of 0.40 and 0.26 for predicting no change"}}, "known_limit": "Where our DFT code holds a lanthanide's 4f shell in the core, it uses pslibrary's PAW files with an added f projector. That projector was set by agreement with VASP, so a repeat in VASP isn't wholly independent.", "notes": ["arsenic's chemical potential is against its layers as r²SCAN relaxed them, which lie much further apart than in grey arsenic", "the 4f electrons of Gd are held in the core, as for a trivalent atom", "every interface is clean and at 0 K; the search lets the outer 3 to 4 Å of each crystal mix, which for a reactive metal can take up most or all of the contact, as that may be only 11 Å thick", "the search is short and can miss the lowest arrangement, and the barriers have no image lowering or band bending", "the k-mesh is shifted to leave out the zone's centre, so states at a band's very edge aren't sampled; a negative barrier means that the Fermi level lies in the band, and its size is rough", "VASP supplied the band edges' small steps from the k-mesh to the true extrema, and the spin–orbit shift", "the learned potential was given Y in place of Gd", "the two mixed elements' chemical potentials differ as the energies of formation of GaAs and GaP do, or as nearly as the contact allows", "Ga₂AsP is an ordered crystal, which stands for the alloy with equal parts"], "caution": "Some of these results are doubtful; see the notes after them.", "electron_barrier_eV": 0.84, "hole_barrier_eV": 0.97, "hse06_band_gap_eV": 1.81, "interface_energy_J_per_m2": -0.58, "interface_energy_with_no_reservoir_J_per_m2": 0.5, "values_are": "means over the cells", "cells_without_a_result": 0, "barrier_standard_error_eV": 0.18, "barrier_standard_error_is": "from the difference between a cell's two interfaces", "chemical_potentials_against_the_elements_eV": {"Ga": -0.44, "As": -0.44, "P": -0.59, "Gd": -0.91, "Si": -0.91}, "cells": [{"contact_face": "(001)", "contact_strains_percent": [1.8, -1.8], "area_angstrom2": 61.8, "formula": "As20Ga36Gd20P21Si14", "electron_barrier_eV": 0.91, "hole_barrier_eV": 0.89, "interface_energy_J_per_m2": -0.59, "rough_electron_barriers_at_the_semiconductors_upper_and_lower_faces_from_the_field_in_its_middle_eV": [0.66, 1.16], "k_mesh": [4, 4, 1], "largest_force_eV_per_angstrom": 0.068, "relaxation_settled": true, "thickest_mixed_layer_angstrom": 1.7, "contact_atoms": 34, "contact_atoms_over_3.6_angstrom_from_the_semiconductors": 17, "structure_from_the_learned_potential": {"lattice_angstrom": [[7.861, 0.0, 0.0], [0.0, 7.861, 0.0], [3.921, 3.409, 39.528]], "species": ["Si", "Si", "Gd", "Gd", "P", "Si", "Gd", "Gd", "P", "P", "Gd", "Gd", "P", "P", "Ga", "Ga", "Ga", "Ga", "As", "As", "As", "As", "Ga", "Ga", "Ga", "Ga", "P", "P", "P", "P", "Ga", "Ga", "Ga", "Ga", "As", "As", "As", "As", "Ga", "Ga", "Ga", "Ga", "P", "P", "P", "P", "Ga", "Ga", "Ga", "Ga", "As", "As", "As", "As", "Ga", "Ga", "Ga", "Ga", "P", "P", "P", "P", "Ga", "Ga", "Ga", "Ga", "As", "As", "As", "As", "Ga", "Ga", "Ga", "Ga", "P", "P", "P", "P", "Ga", "Ga", "Ga", "Ga", "As", "Gd", "Gd", "As", "As", "As", "Gd", "Gd", "Si", "Gd", "Gd", "Si", "Si", "Si", "Si", "Gd", "Gd", "Gd", "Gd", "Si", "Si", "Si", "Si", "Gd", "Gd", "Gd", "Gd", "Si", "Si"], "cartesian_positions_angstrom": [[2.003, 1.166, -16.308], [5.86, 1.173, -16.299], [0.002, 3.339, -16.254], [3.931, 3.363, -16.22], [-0.006, 0.612, -15.041], [3.934, 0.57, -14.911], [1.956, 6.163, -14.634], [5.904, 6.164, -14.602], [-0.015, 4.323, -13.592], [3.937, 4.354, -13.573], [1.97, 2.302, -13.41], [5.882, 2.308, -13.375], [1.973, 7.657, -12.371], [5.888, 7.672, -12.346], [0.665, 4.052, -11.189], [3.268, 4.056, -11.187], [7.871, 7.808, -11.1], [3.919, 7.808, -11.083], [7.862, 2.039, -9.831], [3.935, 2.042, -9.826], [0.031, 5.855, -9.688], [3.9, 5.854, -9.676], [5.899, 2.005, -8.353], [1.966, 1.991, -8.345], [5.898, 5.813, -8.297], [1.963, 5.905, -8.224], [5.896, -0.009, -7.014], [5.897, 3.899, -6.93], [1.964, 7.899, -6.957], [1.964, 3.919, -6.937], [0.0, 0.0, -5.61], [7.861, 3.931, -5.61], [3.93, 7.862, -5.61], [3.93, 3.931, -5.61], [0.0, 1.965, -4.171], [0.0, 5.896, -4.171], [3.93, 1.965, -4.171], [3.93, 5.896, -4.171], [5.896, 1.965, -2.731], [5.896, 5.896, -2.731], [1.965, 1.965, -2.731], [1.965, 5.896, -2.731], [5.896, 0.0, -1.39], [5.896, 3.931, -1.39], [1.965, 7.862, -1.39], [1.965, 3.931, -1.39], [0.0, 0.0, -0.048], [7.861, 3.931, -0.048], [3.93, 7.862, -0.048], [3.93, 3.931, -0.048], [0.0, 1.965, 1.39], [0.0, 5.896, 1.39], [3.93, 1.965, 1.39], [3.93, 5.896, 1.39], [5.896, 1.965, 2.83], [5.896, 5.896, 2.83], [1.965, 1.965, 2.83], [1.965, 5.896, 2.83], [5.896, 0.0, 4.172], [5.896, 3.931, 4.172], [1.965, 7.862, 4.172], [1.965, 3.931, 4.172], [0.0, 0.0, 5.513], [7.861, 3.931, 5.513], [3.93, 7.862, 5.513], [3.93, 3.931, 5.513], [-0.002, 1.977, 6.927], [0.0, 5.876, 6.995], [3.928, 1.98, 6.917], [3.93, 5.881, 6.996], [5.885, 1.999, 8.327], [1.972, 1.999, 8.328], [1.964, 5.848, 8.445], [5.897, 5.848, 8.446], [1.971, 0.04, 9.682], [5.885, 0.04, 9.682], [1.979, 3.864, 9.847], [5.876, 3.863, 9.847], [-0.002, 0.676, 10.826], [3.928, 0.459, 10.956], [7.859, 3.266, 11.032], [3.928, 3.135, 11.058], [7.847, 7.093, 12.873], [5.89, 1.561, 13.266], [1.946, 1.561, 13.265], [3.92, 7.391, 13.248], [7.85, 3.738, 13.51], [3.921, 3.71, 13.536], [1.964, 5.67, 14.506], [5.878, 5.67, 14.509], [7.853, 0.078, 15.079], [7.854, 2.816, 16.18], [3.924, 2.802, 16.187], [5.872, 0.63, 16.208], [1.972, 0.629, 16.209], [5.872, 4.571, 17.52], [1.976, 4.571, 17.522], [3.924, 6.8, 17.622], [7.854, 6.758, 17.658], [5.89, 1.72, 18.996], [1.958, 1.72, 18.997], [3.923, 3.961, 18.993], [7.852, 3.941, 19.0], [3.921, 7.871, 20.447], [7.853, 7.878, 20.465], [5.888, 5.649, 20.453], [1.959, 5.648, 20.454], [3.919, 2.866, 21.812], [7.854, 2.827, 21.836], [5.874, 0.646, 21.915], [1.969, 0.644, 21.916]]}, "structure_relaxed_in_r2scan": {"lattice_angstrom": [[7.861, 0.0, 0.0], [0.0, 7.861, 0.0], [3.918, 3.407, 39.635]], "species": ["Si", "Si", "Gd", "Gd", "P", "Si", "Gd", "Gd", "P", "P", "Gd", "Gd", "P", "P", "Ga", "Ga", "Ga", "Ga", "As", "As", "As", "As", "Ga", "Ga", "Ga", "Ga", "P", "P", "P", "P", "Ga", "Ga", "Ga", "Ga", "As", "As", "As", "As", "Ga", "Ga", "Ga", "Ga", "P", "P", "P", "P", "Ga", "Ga", "Ga", "Ga", "As", "As", "As", "As", "Ga", "Ga", "Ga", "Ga", "P", "P", "P", "P", "Ga", "Ga", "Ga", "Ga", "As", "As", "As", "As", "Ga", "Ga", "Ga", "Ga", "P", "P", "P", "P", "Ga", "Ga", "Ga", "Ga", "As", "Gd", "Gd", "As", "As", "As", "Gd", "Gd", "Si", "Gd", "Gd", "Si", "Si", "Si", "Si", "Gd", "Gd", "Gd", "Gd", "Si", "Si", "Si", "Si", "Gd", "Gd", "Gd", "Gd", "Si", "Si"], "cartesian_positions_angstrom": [[2.004, 1.157, -16.357], [5.873, 1.156, -16.338], [0.005, 3.317, -16.28], [3.934, 3.353, -16.243], [-0.018, 0.618, -15.024], [3.94, 0.576, -14.95], [1.954, 6.163, -14.655], [5.909, 6.172, -14.604], [-0.013, 4.304, -13.597], [3.938, 4.328, -13.575], [1.962, 2.258, -13.413], [5.89, 2.273, -13.353], [1.974, 7.608, -12.321], [5.884, 7.627, -12.289], [0.672, 4.073, -11.213], [3.259, 4.077, -11.206], [7.871, 7.83, -11.082], [3.917, 7.823, -11.061], [7.857, 2.061, -9.82], [3.936, 2.062, -9.816], [0.024, 5.858, -9.686], [3.903, 5.853, -9.67], [5.897, 2.008, -8.352], [1.965, 1.998, -8.348], [5.897, 5.825, -8.29], [1.96, 5.91, -8.226], [5.896, 0.0, -6.999], [5.897, 3.905, -6.923], [1.964, 7.904, -6.953], [1.964, 3.923, -6.93], [0.0, 0.0, -5.61], [7.861, 3.931, -5.61], [3.93, 7.862, -5.61], [3.93, 3.931, -5.61], [0.0, 1.965, -4.171], [0.0, 5.896, -4.171], [3.93, 1.965, -4.171], [3.93, 5.896, -4.171], [5.896, 1.965, -2.731], [5.896, 5.896, -2.731], [1.965, 1.965, -2.731], [1.965, 5.896, -2.731], [5.896, 0.0, -1.39], [5.896, 3.931, -1.39], [1.965, 7.862, -1.39], [1.965, 3.931, -1.39], [0.0, 0.0, -0.048], [7.861, 3.931, -0.048], [3.93, 7.862, -0.048], [3.93, 3.931, -0.048], [0.0, 1.965, 1.39], [0.0, 5.896, 1.39], [3.93, 1.965, 1.39], [3.93, 5.896, 1.39], [5.896, 1.965, 2.83], [5.896, 5.896, 2.83], [1.965, 1.965, 2.83], [1.965, 5.896, 2.83], [5.896, 0.0, 4.172], [5.896, 3.931, 4.172], [1.965, 7.862, 4.172], [1.965, 3.931, 4.172], [0.0, 0.0, 5.513], [7.861, 3.931, 5.513], [3.93, 7.862, 5.513], [3.93, 3.931, 5.513], [-0.002, 1.978, 6.918], [-0.001, 5.876, 6.992], [3.929, 1.979, 6.917], [3.929, 5.881, 6.999], [5.891, 2.0, 8.326], [1.965, 2.0, 8.326], [1.959, 5.848, 8.458], [5.898, 5.847, 8.458], [1.96, 0.044, 9.664], [5.895, 0.044, 9.664], [1.974, 3.859, 9.84], [5.881, 3.858, 9.84], [-0.003, 0.669, 10.828], [3.927, 0.463, 10.916], [7.857, 3.254, 11.051], [3.927, 3.125, 11.043], [7.856, 7.122, 12.88], [5.89, 1.548, 13.233], [1.962, 1.548, 13.235], [3.926, 7.356, 13.168], [7.856, 3.742, 13.516], [3.926, 3.698, 13.507], [1.982, 5.692, 14.493], [5.867, 5.692, 14.491], [7.855, 0.073, 15.105], [7.854, 2.782, 16.205], [3.924, 2.842, 16.18], [5.814, 0.619, 16.17], [2.035, 0.62, 16.17], [5.884, 4.548, 17.555], [1.963, 4.55, 17.554], [3.926, 6.788, 17.641], [7.852, 6.787, 17.692], [5.883, 1.75, 19.021], [1.963, 1.751, 19.021], [3.922, 3.968, 19.07], [7.853, 3.954, 19.042], [3.923, 7.893, 20.456], [7.855, 7.889, 20.47], [5.88, 5.678, 20.479], [1.966, 5.677, 20.482], [3.924, 2.859, 21.889], [7.853, 2.817, 21.894], [5.884, 0.622, 21.971], [1.963, 0.62, 21.973]]}}, {"contact_face": "(100)", "contact_strains_percent": [2.4, 1.8], "area_angstrom2": 92.7, "formula": "As30Ga54Gd44P30Si32", "electron_barrier_eV": 0.76, "hole_barrier_eV": 1.05, "interface_energy_J_per_m2": -0.56, "rough_electron_barriers_at_the_semiconductors_upper_and_lower_faces_from_the_field_in_its_middle_eV": [0.5, 1.03], "k_mesh": [4, 2, 1], "largest_force_eV_per_angstrom": 0.096, "relaxation_settled": true, "thickest_mixed_layer_angstrom": 1.6, "contact_atoms": 76, "contact_atoms_over_3.6_angstrom_from_the_semiconductors": 54, "structure_from_the_learned_potential": {"lattice_angstrom": [[0.0, 7.861, 0.0], [-11.791, 0.0, 0.0], [4.622, -0.002, 45.477]], "species": ["Si", "Si", "Si", "Si", "Si", "Si", "Si", "Si", "Gd", "Gd", "Gd", "Gd", "Gd", "Gd", "Gd", "Gd", "P", "P", "P", "P", "P", "P", "Gd", "Gd", "Ga", "Ga", "Ga", "Ga", "Ga", "Ga", "As", "As", "As", "As", "As", "As", "Ga", "Ga", "Ga", "Ga", "Ga", "Ga", "P", "P", "P", "P", "P", "P", "Ga", "Ga", "Ga", "Ga", "Ga", "Ga", "As", "As", "As", "As", "As", "As", "Ga", "Ga", "Ga", "Ga", "Ga", "Ga", "P", "P", "P", "P", "P", "P", "Ga", "Ga", "Ga", "Ga", "Ga", "Ga", "As", "As", "As", "As", "As", "As", "Ga", "Ga", "Ga", "Ga", "Ga", "Ga", "P", "P", "P", "P", "P", "P", "Ga", "Ga", "Ga", "Ga", "Ga", "Ga", "As", "As", "As", "As", "As", "As", "Ga", "Ga", "Ga", "Ga", "Ga", "Ga", "P", "P", "P", "P", "P", "P", "Ga", "Ga", "Ga", "Ga", "Ga", "Ga", "Gd", "Gd", "As", "As", "As", "As", "As", "As", "Gd", "Gd", "Gd", "Gd", "Gd", "Gd", "Gd", "Gd", "Si", "Si", "Si", "Si", "Si", "Si", "Si", "Si", "Gd", "Gd", "Gd", "Gd", "Gd", "Gd", "Gd", "Gd", "Si", "Si", "Si", "Si", "Si", "Si", "Si", "Si", "Gd", "Gd", "Gd", "Gd", "Gd", "Gd", "Gd", "Gd", "Si", "Si", "Si", "Si", "Si", "Si", "Si", "Si", "Gd", "Gd", "Gd", "Gd", "Gd", "Gd", "Gd", "Gd"], "cartesian_positions_angstrom": [[-1.57, 5.884, -17.313], [-1.57, 1.953, -17.313], [-7.395, 1.952, -17.072], [-7.395, 5.882, -17.072], [-8.896, 7.851, -16.596], [-8.895, 3.92, -16.596], [-2.938, 7.85, -16.585], [-2.939, 3.919, -16.585], [-11.74, 7.848, -15.995], [-11.74, 3.918, -15.994], [-5.879, 7.848, -15.453], [-5.88, 3.917, -15.451], [-2.298, 1.954, -14.226], [-2.298, 5.885, -14.226], [-9.318, 5.88, -14.177], [-9.318, 1.949, -14.176], [-11.779, 7.848, -13.414], [-11.777, 3.917, -13.414], [-4.095, 3.923, -13.219], [-4.095, 7.854, -13.22], [-7.535, 7.851, -13.196], [-7.537, 3.92, -13.192], [-5.852, 1.956, -12.08], [-5.852, 5.888, -12.08], [-0.612, 7.857, -11.153], [-0.613, 3.926, -11.153], [-8.808, 7.858, -11.133], [-8.787, 3.927, -11.121], [-3.133, 3.924, -11.024], [-3.132, 7.855, -11.024], [-7.861, 5.898, -9.836], [-7.861, 1.959, -9.835], [-11.8, 1.962, -9.808], [-11.8, 5.892, -9.808], [-3.93, 5.89, -9.715], [-3.93, 1.96, -9.715], [-9.831, 1.961, -8.339], [-9.831, 5.892, -8.339], [-5.95, 5.896, -8.286], [-5.949, 1.966, -8.286], [-1.904, 5.894, -8.274], [-1.904, 1.964, -8.274], [-9.825, 7.858, -6.983], [-9.824, 3.927, -6.983], [-5.895, 7.861, -6.95], [-5.895, 3.93, -6.95], [-1.965, 7.859, -6.947], [-1.965, 3.928, -6.947], [-7.861, 7.862, -5.61], [-7.861, 3.931, -5.61], [-3.93, 7.862, -5.61], [-3.93, 3.931, -5.61], [0.0, 0.0, -5.61], [0.0, 3.931, -5.61], [-7.861, 1.965, -4.171], [-7.861, 5.896, -4.171], [-3.93, 1.965, -4.171], [-3.93, 5.896, -4.171], [-11.791, 1.965, -4.171], [-11.791, 5.896, -4.171], [-9.826, 1.965, -2.731], [-9.826, 5.896, -2.731], [-5.896, 1.965, -2.731], [-5.896, 5.896, -2.731], [-1.965, 1.965, -2.731], [-1.965, 5.896, -2.731], [-9.826, 7.862, -1.39], [-9.826, 3.931, -1.39], [-5.896, 7.862, -1.39], [-5.896, 3.931, -1.39], [-1.965, 7.862, -1.39], [-1.965, 3.931, -1.39], [-7.861, 7.862, -0.048], [-7.861, 3.931, -0.048], [-3.93, 7.862, -0.048], [-3.93, 3.931, -0.048], [0.0, 0.0, -0.048], [0.0, 3.931, -0.048], [-7.861, 1.965, 1.39], [-7.861, 5.896, 1.39], [-3.93, 1.965, 1.39], [-3.93, 5.896, 1.39], [-11.791, 1.965, 1.39], [-11.791, 5.896, 1.39], [-9.826, 1.965, 2.83], [-9.826, 5.896, 2.83], [-5.896, 1.965, 2.83], [-5.896, 5.896, 2.83], [-1.965, 1.965, 2.83], [-1.965, 5.896, 2.83], [-9.826, 7.862, 4.172], [-9.826, 3.931, 4.172], [-5.896, 7.862, 4.172], [-5.896, 3.931, 4.172], [-1.965, 7.862, 4.172], [-1.965, 3.931, 4.172], [-7.861, 7.862, 5.513], [-7.861, 3.931, 5.513], [-3.93, 7.862, 5.513], [-3.93, 3.931, 5.513], [0.0, 0.0, 5.513], [0.0, 3.931, 5.513], [-7.872, 1.967, 6.972], [-7.906, 5.882, 6.966], [-3.887, 1.962, 6.999], [-3.961, 5.899, 6.987], [-11.758, 1.962, 6.935], [-11.808, 5.909, 6.954], [-5.891, 1.929, 8.361], [-5.954, 5.91, 8.383], [-1.984, 5.974, 8.378], [-9.862, 5.869, 8.396], [-9.833, 1.951, 8.401], [-1.878, 1.93, 8.397], [-1.773, 3.99, 9.64], [-9.844, 7.831, 9.712], [-9.858, 3.909, 9.752], [-1.902, 0.009, 9.81], [-5.927, 3.904, 9.829], [-5.984, 7.852, 9.836], [-11.715, 7.721, 11.082], [-3.435, 3.497, 11.113], [-8.047, 7.84, 11.157], [-11.744, 3.965, 11.169], [-8.034, 3.917, 11.185], [-2.713, 1.127, 11.771], [-5.277, 5.928, 11.798], [-5.602, 1.896, 11.862], [-0.225, 1.88, 12.555], [-8.096, 5.886, 12.674], [-11.79, 5.87, 12.723], [-8.36, 1.946, 12.734], [-4.251, 3.95, 13.549], [-4.192, 0.015, 13.528], [-1.376, 3.934, 14.336], [-1.355, 7.801, 14.387], [-7.029, 3.922, 14.475], [-7.037, 7.855, 14.491], [-10.11, 5.876, 15.276], [-10.153, 1.939, 15.285], [-4.231, 1.964, 15.641], [-4.221, 5.898, 15.652], [-1.348, 1.956, 16.528], [-1.352, 5.862, 16.545], [-7.178, 5.884, 16.608], [-7.179, 1.959, 16.617], [-11.585, 3.918, 17.006], [-11.585, 7.836, 17.018], [-5.718, 7.854, 17.249], [-5.723, 3.922, 17.252], [-2.798, 7.849, 18.281], [-8.748, 7.85, 18.166], [-2.804, 3.913, 18.28], [-8.749, 3.917, 18.169], [-5.762, 1.954, 19.42], [-11.656, 1.951, 19.306], [-5.76, 5.886, 19.416], [-11.658, 5.879, 19.314], [-2.762, 1.95, 20.478], [-8.688, 1.95, 20.413], [-2.763, 5.88, 20.477], [-8.688, 5.881, 20.412], [-4.232, 7.849, 21.085], [-10.156, 7.849, 21.021], [-4.232, 3.919, 21.085], [-10.156, 3.917, 21.021], [-1.244, 7.847, 22.137], [-7.168, 7.848, 22.12], [-1.244, 3.916, 22.137], [-7.168, 3.917, 22.121], [-4.196, 1.952, 23.296], [-10.115, 1.952, 23.26], [-4.196, 5.883, 23.297], [-10.115, 5.883, 23.259], [-1.306, 1.953, 24.38], [-7.206, 1.953, 24.322], [-1.306, 5.884, 24.379], [-7.206, 5.884, 24.321], [-5.728, 7.848, 24.909], [-11.63, 7.847, 24.983], [-5.728, 3.917, 24.909], [-11.63, 3.917, 24.983], [-2.813, 7.848, 26.1], [-8.72, 7.848, 25.993], [-2.813, 3.917, 26.1], [-8.72, 3.918, 25.993], [-5.722, 1.953, 27.077], [-11.684, 1.952, 27.224], [-5.722, 5.884, 27.077], [-11.684, 5.882, 27.224]]}, "structure_relaxed_in_r2scan": {"lattice_angstrom": [[0.0, 7.861, 0.0], [-11.791, 0.0, 0.0], [4.583, -0.007, 45.625]], "species": ["Si", "Si", "Si", "Si", "Si", "Si", "Si", "Si", "Gd", "Gd", "Gd", "Gd", "Gd", "Gd", "Gd", "Gd", "P", "P", "P", "P", "P", "P", "Gd", "Gd", "Ga", "Ga", "Ga", "Ga", "Ga", "Ga", "As", "As", "As", "As", "As", "As", "Ga", "Ga", "Ga", "Ga", "Ga", "Ga", "P", "P", "P", "P", "P", "P", "Ga", "Ga", "Ga", "Ga", "Ga", "Ga", "As", "As", "As", "As", "As", "As", "Ga", "Ga", "Ga", "Ga", "Ga", "Ga", "P", "P", "P", "P", "P", "P", "Ga", "Ga", "Ga", "Ga", "Ga", "Ga", "As", "As", "As", "As", "As", "As", "Ga", "Ga", "Ga", "Ga", "Ga", "Ga", "P", "P", "P", "P", "P", "P", "Ga", "Ga", "Ga", "Ga", "Ga", "Ga", "As", "As", "As", "As", "As", "As", "Ga", "Ga", "Ga", "Ga", "Ga", "Ga", "P", "P", "P", "P", "P", "P", "Ga", "Ga", "Ga", "Ga", "Ga", "Ga", "Gd", "Gd", "As", "As", "As", "As", "As", "As", "Gd", "Gd", "Gd", "Gd", "Gd", "Gd", "Gd", "Gd", "Si", "Si", "Si", "Si", "Si", "Si", "Si", "Si", "Gd", "Gd", "Gd", "Gd", "Gd", "Gd", "Gd", "Gd", "Si", "Si", "Si", "Si", "Si", "Si", "Si", "Si", "Gd", "Gd", "Gd", "Gd", "Gd", "Gd", "Gd", "Gd", "Si", "Si", "Si", "Si", "Si", "Si", "Si", "Si", "Gd", "Gd", "Gd", "Gd", "Gd", "Gd", "Gd", "Gd"], "cartesian_positions_angstrom": [[-1.593, 5.89, -17.352], [-1.593, 1.96, -17.352], [-7.41, 1.96, -17.093], [-7.41, 5.89, -17.093], [-8.89, 7.856, -16.615], [-8.89, 3.925, -16.616], [-2.96, 7.856, -16.598], [-2.961, 3.925, -16.598], [-11.752, 7.856, -15.98], [-11.752, 3.924, -15.98], [-5.898, 7.856, -15.434], [-5.898, 3.926, -15.434], [-2.306, 1.96, -14.217], [-2.305, 5.891, -14.217], [-9.349, 5.889, -14.178], [-9.349, 1.959, -14.177], [-11.775, 7.857, -13.387], [-11.775, 3.926, -13.387], [-4.104, 3.926, -13.191], [-4.104, 7.857, -13.191], [-7.57, 7.856, -13.186], [-7.57, 3.925, -13.186], [-5.884, 1.961, -12.049], [-5.884, 5.892, -12.049], [-0.61, 7.861, -11.125], [-0.61, 3.93, -11.125], [-8.94, 7.864, -11.106], [-8.941, 3.933, -11.106], [-3.109, 3.93, -11.016], [-3.109, 7.86, -11.016], [-7.864, 5.899, -9.823], [-7.864, 1.968, -9.823], [-11.79, 1.965, -9.788], [-11.79, 5.896, -9.788], [-3.915, 5.896, -9.713], [-3.915, 1.965, -9.713], [-9.81, 1.965, -8.328], [-9.81, 5.896, -8.328], [-5.946, 5.898, -8.304], [-5.946, 1.967, -8.304], [-1.903, 5.895, -8.264], [-1.902, 1.965, -8.264], [-9.826, 7.861, -6.968], [-9.826, 3.931, -6.968], [-5.894, 7.863, -6.954], [-5.894, 3.932, -6.954], [-1.967, 7.861, -6.932], [-1.967, 3.93, -6.932], [-7.861, 7.862, -5.61], [-7.861, 3.931, -5.61], [-3.93, 7.862, -5.61], [-3.93, 3.931, -5.61], [0.0, 0.0, -5.61], [0.0, 3.931, -5.61], [-7.861, 1.965, -4.171], [-7.861, 5.896, -4.171], [-3.93, 1.965, -4.171], [-3.93, 5.896, -4.171], [-11.791, 1.965, -4.171], [-11.791, 5.896, -4.171], [-9.826, 1.965, -2.731], [-9.826, 5.896, -2.731], [-5.896, 1.965, -2.731], [-5.896, 5.896, -2.731], [-1.965, 1.965, -2.731], [-1.965, 5.896, -2.731], [-9.826, 7.862, -1.39], [-9.826, 3.931, -1.39], [-5.896, 7.862, -1.39], [-5.896, 3.931, -1.39], [-1.965, 7.862, -1.39], [-1.965, 3.931, -1.39], [-7.861, 7.862, -0.048], [-7.861, 3.931, -0.048], [-3.93, 7.862, -0.048], [-3.93, 3.931, -0.048], [0.0, 0.0, -0.048], [0.0, 3.931, -0.048], [-7.861, 1.965, 1.39], [-7.861, 5.896, 1.39], [-3.93, 1.965, 1.39], [-3.93, 5.896, 1.39], [-11.791, 1.965, 1.39], [-11.791, 5.896, 1.39], [-9.826, 1.965, 2.83], [-9.826, 5.896, 2.83], [-5.896, 1.965, 2.83], [-5.896, 5.896, 2.83], [-1.965, 1.965, 2.83], [-1.965, 5.896, 2.83], [-9.826, 7.862, 4.172], [-9.826, 3.931, 4.172], [-5.896, 7.862, 4.172], [-5.896, 3.931, 4.172], [-1.965, 7.862, 4.172], [-1.965, 3.931, 4.172], [-7.861, 7.862, 5.513], [-7.861, 3.931, 5.513], [-3.93, 7.862, 5.513], [-3.93, 3.931, 5.513], [0.0, 0.0, 5.513], [0.0, 3.931, 5.513], [-7.862, 1.969, 6.96], [-7.882, 5.88, 6.961], [-3.888, 1.958, 6.971], [-3.948, 5.905, 6.957], [-11.735, 1.968, 6.933], [-11.793, 5.908, 6.957], [-5.884, 1.909, 8.365], [-5.919, 5.915, 8.388], [-1.986, 5.979, 8.38], [-9.832, 5.867, 8.42], [-9.806, 1.955, 8.431], [-1.876, 1.956, 8.378], [-1.812, 4.001, 9.642], [-9.822, 7.834, 9.737], [-9.796, 3.912, 9.784], [-1.927, 0.037, 9.774], [-5.751, 3.889, 9.739], [-5.99, 7.849, 9.781], [-11.751, 7.744, 11.043], [-3.623, 3.52, 10.967], [-8.064, 7.838, 11.263], [-11.756, 3.957, 11.124], [-8.032, 3.917, 11.363], [-2.86, 1.208, 11.689], [-5.564, 5.939, 11.841], [-5.793, 1.89, 11.874], [-0.336, 1.886, 12.484], [-8.437, 5.904, 12.783], [-11.89, 5.872, 12.642], [-8.637, 1.917, 12.846], [-4.303, 3.939, 13.468], [-4.247, 0.006, 13.484], [-1.486, 3.934, 14.278], [-1.452, 7.797, 14.334], [-7.105, 3.918, 14.432], [-7.086, 7.859, 14.438], [-10.2, 5.878, 15.213], [-10.251, 1.944, 15.265], [-4.319, 1.966, 15.621], [-4.316, 5.898, 15.624], [-1.412, 1.95, 16.505], [-1.416, 5.864, 16.516], [-7.265, 5.887, 16.615], [-7.272, 1.955, 16.629], [-11.668, 3.918, 17.006], [-11.665, 7.829, 17.015], [-5.814, 7.853, 17.261], [-5.82, 3.924, 17.253], [-2.881, 7.846, 18.288], [-8.844, 7.848, 18.202], [-2.894, 3.914, 18.286], [-8.85, 3.921, 18.194], [-5.874, 1.955, 19.45], [-11.755, 1.95, 19.314], [-5.87, 5.882, 19.447], [-11.756, 5.875, 19.325], [-2.85, 1.951, 20.516], [-8.78, 1.951, 20.479], [-2.845, 5.882, 20.516], [-8.779, 5.882, 20.477], [-4.313, 7.848, 21.097], [-10.252, 7.848, 21.054], [-4.314, 3.919, 21.097], [-10.255, 3.915, 21.053], [-1.32, 7.85, 22.202], [-7.237, 7.85, 22.175], [-1.32, 3.915, 22.202], [-7.237, 3.915, 22.175], [-4.263, 1.952, 23.343], [-10.182, 1.953, 23.317], [-4.263, 5.882, 23.342], [-10.183, 5.881, 23.314], [-1.383, 1.951, 24.475], [-7.272, 1.952, 24.413], [-1.384, 5.882, 24.474], [-7.274, 5.883, 24.412], [-5.792, 7.848, 24.98], [-11.711, 7.848, 25.058], [-5.792, 3.918, 24.979], [-11.712, 3.918, 25.058], [-2.889, 7.848, 26.199], [-8.803, 7.847, 26.071], [-2.889, 3.918, 26.198], [-8.803, 3.919, 26.071], [-5.799, 1.952, 27.185], [-11.768, 1.952, 27.335], [-5.8, 5.884, 27.185], [-11.768, 5.883, 27.334]]}}], "notes_on_the_results": {"notes": ["in cells 1 and 2 the two interfaces together are rich in the semiconductor's anions, as the search could choose among a face's endings and add atoms; a real contact with fewer to draw on could have another barrier", "in all of its cells the two crystals have mixed, so the interface isn't abrupt: the barrier there is that of the mixed layer found, and not of the contact's own crystal and face, and the interface energy includes the heat of that reaction, as far as this thin cell and short search let it go", "the search could add or remove atoms at the chemical potentials given, as if from a reservoir, and the interface energy includes what that gained; had the two crystals been their only source, with pure elements left over or the alloy's proportions shifted, the same cells would give 0.50 J/m², or less if those elements reacted in turn", "along (001) this ordered alloy is a stack of pure planes, and the search tried only three of each face's four endings, so which parent compound's layer meets the contact, and a surplus of up to a plane, may come from that limit or from only a slight preference"]}, "run_times": ["structure search with the learned potential PET-MAD, 3 runs (111 to 190 atoms): 522 to 990 s each on 16 vCPUs (AMD EPYC).", "r²SCAN relaxation in our DFT code, 2 runs (111 to 190 atoms): 483 to 4,751 s each on 16 vCPUs (AMD EPYC).", "r²SCAN single point in our DFT code (111 atoms): 464 s on 16 vCPUs (AMD EPYC).", "r²SCAN single point in our DFT code (190 atoms): 484 s on 60 vCPUs (Intel Xeon)."]}